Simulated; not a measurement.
{"what": "Decomposition of Hacac in the gas", "formula": "C5H8O2", "abbreviations": {"Hacac": "acetylacetone (enol), C5H8O2"}, "about": "The first step by which one uncharged molecule falls into two, in the gas, which competes with atomic layer deposition. Routes of several steps, chains of radicals, reactions between molecules and those on surfaces weren't searched, and any of them can be far faster. The molecule is a precursor, a co-reactant or a possible by-product of a cycle that deposits a conductor, and may never have been made. Formulas show which atoms are joined, and no multiple bonds.", "method": {"program": "The DFT code, in Gaussian basis sets, with all electrons and scalar relativity (X2C), but for the values that are marked as in plane waves.", "search": "The learned potential OrbMol-v2 searched each species' shapes, conformers and spins. It also ranked the breaking of every bond outside a ring, and the usual eliminations, in which an atom or group moves through a ring of up to six to another that then leaves. It sought the saddles of up to six with low products. DFT followed the loss of each ligand from a metal, and what the potential found likeliest of the rest. Retro-ene steps, those that break two bonds of a ring, and most within one alkyl group weren't searched.", "structures": "The lowest few forms of each low spin, and the saddles, were relaxed in PBE0-D3(BJ), which also gave the harmonic vibrations. That used x2c-TZVPPall on C and H, and the energies' basis on other atoms.", "energies": "Single points on those structures, each with a search for lower electronic states, in x2c-TZVPPall (quadruple zeta from K on) with added diffuse functions, and with no counterpoise correction. Open shells are unrestricted, and so is a singlet where that lowers it. Each species has the spin that is lowest in ωB97M-V, which is the main method, and a saddle has the molecule's. ωB97M(2) is a double hybrid, which can fail badly for a partly filled d shell.", "CCSD(T)": "On restricted Hartree–Fock orbitals, in x2c-TZVPPall, plus MP2's change on going to x2c-QZVPPall with added diffuse functions. Hf to Hg instead have cc-pwCVTZ-PP and cc-pwCVQZ-PP, with core potentials. The valence is correlated, with any shells just under it. It isn't extrapolated to a complete basis.", "plane_waves": "Four functionals that are used on metals' surfaces are shown for comparison, and enter no rate. They are PAW single points on the same structures and spins, with 10 Å or more between periodic images, and cutoffs centred on 510 or 570 eV. RPBE has no dispersion, and optB88-vdW is close kin to rev-vdW-DF2, so their agreement shows little.", "thermal_terms": "An ideal gas of rigid rotors with unscaled harmonic vibrations, in one conformer. The entropy of modes under about 100 cm⁻¹ is damped by Grimme's formula. All the methods share these terms, and the spin–orbit shift.", "charges_and_bond_orders": "Intrinsic charges come from the DFT code's own form of intrinsic atomic orbitals, and bond orders are Wiberg–Mayer indices in similar orbitals.", "rates": "A channel with a saddle has transition-state theory's rate, with no tunnelling. One without is a rough ceiling, as no path was calculated: the equilibrium constant, times the rate at which its products would rejoin at every collision of hard spheres 5 Å across. That ceiling and kT/h cap every channel. A barrier to rejoining, a change of spin or the need to line up can make the real rate lower by powers of ten. Each is then slowed to 100 Pa of N2 by Lindemann and Hinshelwood's formula, with strong collisions and harmonic states. They're forward rates alone, and an error of 10 kJ/mol changes one 8-fold at 300 °C. The shared entropies' error can be tenfold too, and isn't in the spread."}, "check_against_measurements": "On 36 measured main-group bond enthalpies (nearly all to H, halogens or alkyls, and none of them to Ga or In), ωB97M-V is off by a mean of 10 kJ/mol (3.1%), and passes the marks that were set beforehand. A check on 9 measured activation energies (of β-hydride elimination from alkyls of B, Al and Ga, and of the decay of SiH4, Si2H6 and GeH4) missed its marks, as only 5 gave a saddle in PBE0. With ωB97M-V added for such saddles, 9 of the same cases give one, and ωB97M-V is off by a mean of 10 kJ/mol (6.3%), and most on Si2H6, whose saddle lies under its products. Its changes between like molecules are 83% off, and too few are clear for a verdict. Against 5 measured rates of silanes' and aluminium alkyls' eliminations at high pressure, the rates were off by a mean factor of 18.1 in ωB97M-V, 19.8 in PBE0-D3(BJ) and 86.0 in r²SCAN-D4. As free-energy barriers, in ωB97M-V, 8 differences between them of over 0.2 eV (0.68 on average) were 29% off, and 100% had the right sign. So ωB97M-V missed our pass mark (tenfold, with differences under 50% off and 85% right in sign). No transition metal's rate was checked, nor the slowing at low pressure.", "searched": {"starts_of_the_molecule": 40, "channels_ranked_by_the_learned_potential": 12, "saddles_sought": 2, "saddles_that_it_found": 2}, "doubts": ["A molecule with a ring or a multiple bond often falls apart fastest by a shift of hydrogen, a retro-ene step or its ring's opening, which the total lacks."], "channels": [{"reaction": "Hacac → CH3C(OH)CHCO + CH3", "how": "a covalent bond breaks", "products_less_the_molecule": {"enthalpy_at_298_K_kJ_per_mol": {"ωB97M-V": 375.4, "PBE0-D3(BJ)": 370.1, "r²SCAN-D4": 349.2, "ωB97M(2)": 377.1, "CCSD(T)": 369.1}, "agreement": "They agree on its sign, and span 28 kJ/mol, or 7% of ωB97M-V's.", "the_same_in_plane_waves": {"rev-vdW-DF2": 368.2, "r²SCAN+rVV10": 350.2, "optB88-vdW": 359.6, "RPBE": 333.6}, "PBE0-D3(BJ)_entropy_at_298_K_and_1_bar_J_per_mol_K": 157}, "ceiling_on_the_forward_rate_at_300_°C": {"log10_per_s_in_100_Pa_of_N2": {"ωB97M-V": -15.7, "PBE0-D3(BJ)": -15.3, "r²SCAN-D4": -13.4, "ωB97M(2)": -15.9, "CCSD(T)": -15.2}, "in_ωB97M-V": {"at_high_pressure": {"log10_per_s": -15.7, "Arrhenius_energy_kJ_per_mol": 378, "log10_of_the_prefactor_per_s": 18.7}, "log10_of_the_share_of_10_Pa_of_this_reactant_that_this_step_alone_would_split_at_equilibrium": -10.9}}}, {"reaction": "Hacac → CH3C(O)CHC(CH2)OH + H", "how": "a covalent bond breaks", "products_less_the_molecule": {"enthalpy_at_298_K_kJ_per_mol": {"ωB97M-V": 383.2, "PBE0-D3(BJ)": 368.8, "r²SCAN-D4": 362.7, "ωB97M(2)": 387.3, "CCSD(T)": 383.2}, "agreement": "They agree on its sign, and span 25 kJ/mol, or 6% of ωB97M-V's.", "the_same_in_plane_waves": {"rev-vdW-DF2": 374.6, "r²SCAN+rVV10": 362.9, "optB88-vdW": 369.8, "RPBE": 353.0}, "PBE0-D3(BJ)_entropy_at_298_K_and_1_bar_J_per_mol_K": 109}, "ceiling_on_the_forward_rate_at_300_°C": {"log10_per_s_in_100_Pa_of_N2": {"ωB97M-V": -18.5, "PBE0-D3(BJ)": -17.2, "r²SCAN-D4": -16.6, "ωB97M(2)": -18.9, "CCSD(T)": -18.5}, "in_ωB97M-V": {"at_high_pressure": {"log10_per_s": -18.5, "Arrhenius_energy_kJ_per_mol": 386, "log10_of_the_prefactor_per_s": 16.7}, "log10_of_the_share_of_10_Pa_of_this_reactant_that_this_step_alone_would_split_at_equilibrium": -12.5}}}, {"reaction": "Hacac → CH3CCC(CH3)O + H2O", "how": "H moves from C to O through a ring of 4 atoms, and the bond between that O and C breaks", "products_less_the_molecule": {"enthalpy_at_298_K_kJ_per_mol": {"ωB97M-V": 183.9, "PBE0-D3(BJ)": 204.8, "r²SCAN-D4": 204.8, "ωB97M(2)": 177.9, "CCSD(T)": 169.3}, "agreement": "They agree on its sign, and span 35 kJ/mol, or 19% of ωB97M-V's.", "the_same_in_plane_waves": {"rev-vdW-DF2": 197.4, "r²SCAN+rVV10": 208.5, "optB88-vdW": 192.4, "RPBE": 159.0}, "PBE0-D3(BJ)_entropy_at_298_K_and_1_bar_J_per_mol_K": 177}, "saddle": {"notes": "It's the lowest of 24 tries with the learned potential, refined in PBE0-D3(BJ). Only the potential's own saddle, which lies close by, was followed downhill to both sides.", "over_the_molecule": {"enthalpy_at_298_K_kJ_per_mol": {"ωB97M-V": 365.4, "PBE0-D3(BJ)": 372.5, "r²SCAN-D4": 370.3, "ωB97M(2)": 370.2, "CCSD(T)": 367.5}, "agreement": "They agree on its sign, and span 7 kJ/mol, or 2% of ωB97M-V's.", "the_same_in_plane_waves": {"rev-vdW-DF2": 354.1, "r²SCAN+rVV10": 371.1, "optB88-vdW": 356.4, "RPBE": 343.4}, "PBE0-D3(BJ)_entropy_at_298_K_and_1_bar_J_per_mol_K": 14}, "in_PBE0-D3(BJ)": {"imaginary_wavenumber_cm⁻¹": 1316, "breaking": [{"bond": "C–H", "length_Å": 1.574, "PBE0_order": 0.3}, {"bond": "C–O", "length_Å": 1.603, "PBE0_order": 0.67}], "forming": [{"bond": "O–H", "length_Å": 1.125, "PBE0_order": 0.48}], "atoms_Å": "C 0.000 0.000 0.000; H -0.604 -0.908 0.066; H -0.120 0.448 -0.985; H -0.360 0.680 0.775; C 1.452 -0.344 0.225; O 2.274 -0.263 -0.667; C 1.779 -0.844 1.544; H 1.866 -1.894 2.713; C 2.312 -0.268 2.572; C 2.841 0.983 3.136; H 2.265 1.312 4.003; H 3.887 0.887 3.441; H 2.788 1.752 2.365; O 2.319 -1.458 3.646; H 3.221 -1.791 3.753"}}, "forward_rate_at_300_°C": {"log10_per_s_in_100_Pa_of_N2": {"ωB97M-V": -19.5, "PBE0-D3(BJ)": -20.2, "r²SCAN-D4": -20.0, "ωB97M(2)": -20.0, "CCSD(T)": -19.7}, "in_ωB97M-V": {"at_high_pressure": {"log10_per_s": -19.5, "Arrhenius_energy_kJ_per_mol": 370, "log10_of_the_prefactor_per_s": 14.2}, "log10_of_the_share_of_10_Pa_of_this_reactant_that_this_step_alone_would_split_at_equilibrium": -1.7}}}, {"reaction": "Hacac → CH3C(O)CHCCH2 + H2O", "how": "H moves from C to O through a ring of 4 atoms, and the bond between that O and C breaks", "products_less_the_molecule": {"enthalpy_at_298_K_kJ_per_mol": {"ωB97M-V": 169.2, "PBE0-D3(BJ)": 187.4, "r²SCAN-D4": 184.4, "ωB97M(2)": 172.2, "CCSD(T)": 160.8}, "agreement": "They agree on its sign, and span 27 kJ/mol, or 16% of ωB97M-V's.", "the_same_in_plane_waves": {"rev-vdW-DF2": 176.5, "r²SCAN+rVV10": 188.1, "optB88-vdW": 171.6, "RPBE": 144.4}, "PBE0-D3(BJ)_entropy_at_298_K_and_1_bar_J_per_mol_K": 159}, "saddle": {"notes": "It's the lowest of 48 tries with the learned potential, refined in PBE0-D3(BJ). Only the potential's own saddle, which lies close by, was followed downhill to both sides.", "over_the_molecule": {"enthalpy_at_298_K_kJ_per_mol": {"ωB97M-V": 374.7, "PBE0-D3(BJ)": 373.5, "r²SCAN-D4": 367.6, "ωB97M(2)": 380.7, "CCSD(T)": 378.1}, "agreement": "They agree on its sign, and span 13 kJ/mol, or 3% of ωB97M-V's.", "the_same_in_plane_waves": {"rev-vdW-DF2": 351.3, "r²SCAN+rVV10": 367.7, "optB88-vdW": 354.8, "RPBE": 348.5}, "PBE0-D3(BJ)_entropy_at_298_K_and_1_bar_J_per_mol_K": -2}, "in_PBE0-D3(BJ)": {"imaginary_wavenumber_cm⁻¹": 1334, "breaking": [{"bond": "C–H", "length_Å": 1.631, "PBE0_order": 0.27}, {"bond": "C–O", "length_Å": 1.56, "PBE0_order": 0.72}], "forming": [{"bond": "O–H", "length_Å": 1.114, "PBE0_order": 0.5}], "atoms_Å": "C 0.000 0.000 0.000; H -0.790 -0.336 -0.668; H -0.347 -0.102 1.031; H 0.887 -0.627 -0.104; C 0.296 1.447 -0.292; O -0.489 2.127 -0.926; C 1.542 2.042 0.189; H 1.678 3.087 -0.057; C 2.474 1.397 0.905; C 2.732 0.328 1.767; H 3.883 1.475 1.906; H 1.906 -0.138 2.287; H 3.529 -0.358 1.477; O 3.801 2.201 1.065; H 4.395 2.083 0.309"}}, "forward_rate_at_300_°C": {"log10_per_s_in_100_Pa_of_N2": {"ωB97M-V": -21.0, "PBE0-D3(BJ)": -20.9, "r²SCAN-D4": -20.4, "ωB97M(2)": -21.6, "CCSD(T)": -21.3}, "in_ωB97M-V": {"at_high_pressure": {"log10_per_s": -21.0, "Arrhenius_energy_kJ_per_mol": 383, "log10_of_the_prefactor_per_s": 13.9}, "log10_of_the_share_of_10_Pa_of_this_reactant_that_this_step_alone_would_split_at_equilibrium": -1.5}}}], "these_channels_together": {"conditions": "10 Pa of the vapour in 100 Pa of N2. In ωB97M-V at 300 °C the fastest is Hacac → CH3C(OH)CHCO + CH3, which has only a ceiling. It's for single molecules, with no oligomer counted.", "fastest_of_them_at_300_°C": "the same in every method", "log10_of_the_ceiling_on_the_forward_rate_per_s": {"100 °C": {"ωB97M-V": -34.2, "PBE0-D3(BJ)": -33.4, "r²SCAN-D4": -30.5, "ωB97M(2)": -34.4, "CCSD(T)": -33.3}, "200 °C": {"ωB97M-V": -23.0, "PBE0-D3(BJ)": -22.4, "r²SCAN-D4": -20.1, "ωB97M(2)": -23.2, "CCSD(T)": -22.3}, "300 °C": {"ωB97M-V": -15.7, "PBE0-D3(BJ)": -15.3, "r²SCAN-D4": -13.4, "ωB97M(2)": -15.9, "CCSD(T)": -15.2}, "400 °C": {"ωB97M-V": -10.6, "PBE0-D3(BJ)": -10.2, "r²SCAN-D4": -8.6, "ωB97M(2)": -10.8, "CCSD(T)": -10.1}}, "spread_across_methods_in_powers_of_ten": {"100 °C": 3.9, "200 °C": 3.1, "300 °C": 2.5, "400 °C": 2.2}, "°C_at_which_the_ceiling_on_the_forward_rate_reaches_0.01_per_s": {"ωB97M-V": 680, "PBE0-D3(BJ)": 670, "r²SCAN-D4": 615, "ωB97M(2)": 685, "CCSD(T)": 665}, "°C_at_which_Hacac → CH3C(OH)CHCO + CH3_alone_would_split_1%_of_10_Pa_of_its_reactant_at_equilibrium": {"ωB97M-V": "over 800", "PBE0-D3(BJ)": "over 800", "r²SCAN-D4": "over 800", "ωB97M(2)": "over 800", "CCSD(T)": "over 800"}}, "species": [{"species": "Hacac", "spin_in_ωB97M-V": "singlet", "in_PBE0-D3(BJ)": {"bond_lengths_Å": {"C–H": [1.08, 1.09], "C–C": [1.37, 1.43, 1.48, 1.5], "C–O": [1.24, 1.31], "O–H": [1.01]}, "dipole_moment_D": 3.17, "highest_filled_level_eV": -7.04, "orbital_gap_eV": 5.8, "zero_point_energy_kJ_per_mol": 322.8, "entropy_at_298_K_J_per_mol_K": 366, "atoms_Å": "C 0.000 0.000 0.000; H -0.476 -0.890 -0.405; H 0.612 0.472 -0.772; H -0.761 0.726 0.295; C 0.854 -0.366 1.177; O 0.962 -1.556 1.515; C 1.534 0.679 1.884; H 1.426 1.707 1.572; C 2.322 0.375 2.958; C 3.066 1.385 3.753; H 2.749 1.334 4.797; H 4.133 1.155 3.729; H 2.903 2.391 3.373; O 2.478 -0.862 3.367; H 1.919 -1.421 2.735"}}, {"species": "CH3", "spin_in_ωB97M-V": "doublet", "in_PBE0-D3(BJ)": {"bond_lengths_Å": {"C–H": [1.08]}, "atoms_Å": "C 0.000 0.000 0.000; H 0.208 0.568 0.894; H -0.318 -1.029 0.076; H 0.110 0.460 -0.970"}}, {"species": "CH3C(OH)CHCO", "spin_in_ωB97M-V": "doublet", "in_PBE0-D3(BJ)": {"bond_lengths_Å": {"C–H": [1.08, 1.09], "C–C": [1.36, 1.43, 1.48], "C–O": [1.2, 1.32], "O–H": [0.98]}, "atoms_Å": "C 0.000 0.000 0.000; H -0.433 -0.973 -0.240; H 0.671 0.306 -0.799; H 0.566 -0.117 0.927; C -1.085 0.991 0.202; O -1.926 0.662 1.164; H -2.607 1.366 1.231; C -1.215 2.137 -0.527; H -0.508 2.373 -1.306; C -2.297 3.022 -0.249; O -3.165 2.912 0.574"}}, {"species": "CH3C(O)CHC(CH2)OH", "spin_in_ωB97M-V": "doublet", "in_PBE0-D3(BJ)": {"bond_lengths_Å": {"C–H": [1.08, 1.09], "C–C": [1.39, 1.4, 1.43, 1.5], "C–O": [1.24, 1.33], "O–H": [0.99]}, "atoms_Å": "C 0.000 0.000 0.000; H -0.322 1.026 -0.093; H 1.046 -0.219 0.163; C -0.928 -1.031 -0.089; O -0.490 -2.280 0.031; H -1.291 -2.859 -0.060; C -2.284 -0.767 -0.300; H -2.602 0.261 -0.393; C -3.249 -1.823 -0.394; C -4.686 -1.457 -0.622; H -5.043 -0.802 0.175; H -4.791 -0.909 -1.561; H -5.296 -2.357 -0.656; O -2.915 -3.012 -0.291"}}, {"species": "H", "spin_in_ωB97M-V": "doublet"}, {"species": "CH3CCC(CH3)O", "spin_in_ωB97M-V": "singlet", "in_PBE0-D3(BJ)": {"bond_lengths_Å": {"C–H": [1.09], "C–C": [1.2, 1.45, 1.5], "C–O": [1.21]}, "atoms_Å": "C 0.000 0.000 0.000; H 0.691 0.000 0.846; H -0.828 0.668 0.247; H -0.394 -1.011 -0.119; C 0.674 0.449 -1.198; C 1.239 0.847 -2.184; C 1.915 1.302 -3.381; C 2.097 0.265 -4.452; H 1.124 -0.126 -4.758; H 2.669 -0.577 -4.058; H 2.612 0.703 -5.305; O 2.301 2.442 -3.495"}}, {"species": "H2O", "spin_in_ωB97M-V": "singlet", "in_PBE0-D3(BJ)": {"bond_lengths_Å": {"O–H": [0.96]}, "atoms_Å": "O 0.000 0.000 0.000; H 0.387 0.225 -0.847; H -0.106 -0.952 -0.023"}}, {"species": "CH3C(O)CHCCH2", "spin_in_ωB97M-V": "singlet", "in_PBE0-D3(BJ)": {"bond_lengths_Å": {"C–H": [1.08, 1.09], "C–C": [1.3, 1.31, 1.48, 1.5], "C–O": [1.21]}, "atoms_Å": "C 0.000 0.000 0.000; H 0.702 -0.449 0.694; H 0.006 -0.351 -1.026; C -0.824 0.923 0.386; C -1.644 1.864 0.771; H -2.629 1.617 1.155; C -1.323 3.312 0.723; C 0.025 3.719 0.200; H 0.817 3.267 0.800; H 0.158 3.363 -0.823; H 0.109 4.803 0.230; O -2.141 4.119 1.101"}}], "relaxed_again_in_plane_waves": {"method": "From the same search, relaxed in rev-vdW-DF2 with the spin held, and with vibrations by finite differences. Its entropy is harmonic, at 1 bar, with softer modes raised to 50 cm⁻¹.", "species": [{"species": "Hacac", "in_rev-vdW-DF2": {"spin": "singlet", "entropy_at_298_K_J_per_mol_K": 366, "wavenumbers_cm⁻¹_(imaginary_as_negative)": "-57 111 147 178 237 376 393 507 542 630 635 762 902 924 983 999 1005 1020 1070 1156 1256 1304 1340 1359 1413 1420 1424 1426 1459 1590 1629 2476 2951 2955 3007 3009 3057 3062 3119"}}]}, "run_times": ["search over shapes, conformers and spins, with the learned potential OrbMol-v2, 7 runs (3 to 15 atoms): 15 to 99 s each on 4 vCPUs (AMD EPYC, Intel Xeon).", "rev-vdW-DF2 relaxations and vibrations in plane waves, in the DFT code (15 atoms): 934 s on 8 vCPUs (AMD EPYC).", "single points in four functionals in plane waves, in the DFT code, 11 runs (1 to 15 atoms): 37 to 178 s each on 8 vCPUs (AMD EPYC).", "PBE0-D3(BJ) relaxations and vibrations, in the DFT code, 8 runs (1 to 15 atoms): 3 to 59 s each on 4 vCPUs (AMD EPYC).", "single points in four functionals, with PBE0's charges and bond orders, in the DFT code, 10 runs (1 to 15 atoms): 4 to 59 s each on 4 vCPUs (AMD EPYC).", "survey of the ways to fall apart, with the learned potential OrbMol-v2 (15 atoms): 28 s on 4 vCPUs (Intel Xeon).", "CCSD(T) in a triple-zeta basis, and MP2 in a quadruple-zeta one, in the DFT code, 7 runs (11 to 15 atoms): 21 to 337 s each on 16 vCPUs (AMD EPYC).", "CCSD(T) in a triple-zeta basis, and MP2 in a quadruple-zeta one, in the DFT code, 3 runs (1 to 4 atoms): 2 to 4 s each on 4 vCPUs (AMD EPYC).", "search for a saddle point, with the learned potential OrbMol-v2, 2 runs (15 atoms): 284 to 563 s each on 4 vCPUs (AMD EPYC).", "PBE0-D3(BJ) saddle search and vibrations, in the DFT code, 2 runs (15 atoms): 38 to 39 s each on 4 vCPUs (AMD EPYC)."]}